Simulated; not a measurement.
{"formula": "CdF2", "space_group": "Fm-3m", "property": "the optical frequencies, with the atoms that move in each", "method": {"name": "lattice dynamics at Γ, starting from the crystal as relaxed in SCAN", "program": "VASP 6.6.1", "run_in": "SCAN", "as_run": ["VASP calculated the vibrations at Γ from displacements in SCAN, for the relaxed crystal."], "in_general": "The harmonic frequencies at the zone centre of the primitive cell are calculated in the ground state's own method and magnetic order, for a metal or an insulator. They leave out the longitudinal shift, anharmonicity and the rest of the zone, so they can't show that a crystal is stable. Against 15 or more crystals' measurements, r²SCAN's and HSE06's highest frequency was typically 2 or 3% off, more if soft. Our DFT code gives the force constants, or VASP the forces on displaced atoms, from which our own scripts take them. The scripts impose the crystal's symmetry and the acoustic sum rule, and find the modes."}, "notes": ["VASP calculated the vibrations at Γ from displacements in SCAN, for the relaxed crystal."], "structure": {"cell": {"a": 5.382}, "sites": [["Cd", "4a", 0, 0, 0], ["F", "8c", 0.25, 0.25, 0.25]], "relaxed_in": "SCAN", "starting_structure": "a measured one from the Crystallography Open Database"}, "values": {"lowest_optical_vibration_at_Γ_in_cm⁻¹": 211, "highest_vibration_at_Γ_without_the_longitudinal_shift_in_cm⁻¹": 304}, "notes_on_the_results": {"notes": ["Optical vibrations at Γ in cm⁻¹, each with the element that has the largest share of its kinetic energy: 211 (×3, 75% F), 304 (×3, 100% F). In a polar crystal these are the transverse frequencies.", "Each element's frequency in cm⁻¹, if one of its atoms moved in every primitive cell, all in step, with the other atoms held, as a root mean square over sites and directions: Cd 106 and F 250. That leaves out the forces between an atom and its own copies, the nearest 3.8 Å away, so an atom that moved alone could be far faster. The root mean square of all the frequencies at Γ, with the three acoustic ones as zero, is 213 cm⁻¹."]}, "run_times": {"this_calculation": ["VASP, SCAN forces in one displaced cell for Γ phonons, 4 runs (3 atoms, 6×6×6 k-mesh): 25 to 40 s each on 16 vCPUs, summing to 2.1 min."]}}